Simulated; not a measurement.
{"formula": "Sr2RhIr3", "space_group": "R-3m", "property": "magnetic ground state among collinear orders", "method": {"name": "r²SCAN", "program": "dft", "known_error": "On metals with no moment on V to Ni or in an f shell in our tests, it told rightly whether a magnet has a net moment or is an antiferromagnet in 4 of 7, gave moments to 7 of 18 that have no magnetic order, and made weak magnets' moments several times too large. Its competing phases and elements may have used any of our builds. Put on one zero, their energies agreed within 0.13 meV per atom in nine of ten, but about one magnetic run in fifty ended in another state."}, "notes": ["The moments are spins alone, and a site's is that within a sphere whose radius is about 0.4 of its atom's shortest bond.", "The values with spin–orbit coupling rest on a further run, with no atom moved and the spins started along c. All the others leave it out."], "caution": "Some of these results are doubtful; see the notes after them.", "structure": {"cell": {"a": 5.382, "c": 13.64}, "sites": [["Sr", "6c", 0, 0, 0.3756], ["Rh", "3a", 0, 0, 0], ["Ir", "9d", 0.5, 0, 0.5]], "relaxed_in": "r²SCAN", "starting_structure": "a calculated one from the Alexandria database"}, "values": {"magnetic_order": "antiferromagnetic", "kind_of_order_is_decided_in_this_method": false, "net_moment_μB_per_formula_unit": 0.0, "site_moments_μB": {"Ir": [0.22, -0.22]}, "with_spin_orbit": {"sizes_of_spin_moments_μB": {"Ir": 0.0}}, "without_it_on_the_same_k_points": {"sizes_of_spin_moments_μB": {"Ir": 0.22}}, "list_of_orders": [{"order": "the ground state's order (spins opposed in all of the Ir–Ir pairs at 4.80 Å)", "energy_meV_per_magnetic_atom": -2.1}, {"order": "parallel spins", "energy_meV_per_magnetic_atom": 0}, {"order": "no moments", "energy_meV_per_magnetic_atom": 1.5}]}, "ground_state": {"method": "r²SCAN", "program": "dft", "energy_above_hull_meV_per_atom": 30}, "notes_on_the_results": {"notes": ["By their coarse meshes of k-points, the list's energies can be several meV off.", "The magnetic order is undecided, since the lowest states are too close to rank with confidence. One of them has a net moment of 0.5 μB per formula unit, and the values are for another. Spins are parallel out to 4.66 Å, and opposed in all of the Ir–Ir pairs at 4.80 Å and in none at 5.38 Å. The spins form alternating (001) layers, 4.5 Å apart. DFT often gives a metal weak moments that the real one lacks, so this one's may not be real.", "This is the lowest state found from seven collinear starts. The list's distances and energies, per Ir, are from rougher runs with fewer k-points, on the structure relaxed from parallel spins. With the two compared states relaxed and with the full k-points, this state lies 2.8 meV per Ir below parallel spins.", "Spin–orbit coupling takes the ground state's density of states at the Fermi level from 0.73 to 0.92 per eV per atom. So large a change may come from a sharp peak, and is then unreliable.", "The moments vanish in a run with spin–orbit coupling, so the magnetic order that is given may exist only without it."]}}